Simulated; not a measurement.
{"formula": "Na4CaP6O18", "space_group": "C2/c", "property": "electric field gradients and quadrupole couplings", "method": {"name": "r²SCAN", "program": "dft", "known_error": "In our tests on 74 crystals, 83 quadrupole couplings of various elements lay typically 10% from the measured ones, and within 25% four times in five, though small ones can be far off."}, "notes": ["The gradients are for atoms at rest. Vzz is the tensor's principal value of largest size. A coupling is the size of eQVzz/h, for the isotope's tabulated quadrupole moment Q (Stone, IAEA, INDC(NDS)-0833, 2021). A site's number counts its element's sites in the structure's order.", "The remaining notes are on the crystal's structure and ground state.", "The gap in r²SCAN is typically 20 to 30% too narrow, by our tests."], "caution": "Some of these results are doubtful; see the notes after them.", "values": {"sites": {"Na1": {"Vzz_1e21_V_per_m2": 0.74, "asymmetry": 0.93, "Vzz_axis": "at 66° to its shortest bond (to O)", "isotope": "23Na", "quadrupole_coupling_size_MHz": 1.87, "highest_NQR_line_MHz": 1.06}, "Na2": {"Vzz_1e21_V_per_m2": -0.59, "asymmetry": 0.82, "Vzz_axis": "at 39° to its shortest bond (to O)", "isotope": "23Na", "quadrupole_coupling_size_MHz": 1.49, "highest_NQR_line_MHz": 0.822}, "Ca": {"Vzz_1e21_V_per_m2": -1.14, "asymmetry": 0.97, "isotope": "43Ca", "quadrupole_coupling_size_MHz": 1.13, "highest_NQR_line_MHz": 0.217}, "P1": {"Vzz_1e21_V_per_m2": -7.9, "asymmetry": 0.76}, "P2": {"Vzz_1e21_V_per_m2": -8.12, "asymmetry": 0.72}, "P3": {"Vzz_1e21_V_per_m2": -8.07, "asymmetry": 0.73}, "O1": {"Vzz_1e21_V_per_m2": 7.95, "asymmetry": 0.42, "isotope": "17O", "quadrupole_coupling_size_MHz": 4.92, "highest_NQR_line_MHz": 1.43}, "O2": {"Vzz_1e21_V_per_m2": 8.19, "asymmetry": 0.31, "isotope": "17O", "quadrupole_coupling_size_MHz": 5.07, "highest_NQR_line_MHz": 1.49}, "O3": {"Vzz_1e21_V_per_m2": 12.6, "asymmetry": 0.6, "isotope": "17O", "quadrupole_coupling_size_MHz": 7.77, "highest_NQR_line_MHz": 2.2}, "O4": {"Vzz_1e21_V_per_m2": 7.77, "asymmetry": 0.05, "isotope": "17O", "quadrupole_coupling_size_MHz": 4.81, "highest_NQR_line_MHz": 1.44}, "O5": {"Vzz_1e21_V_per_m2": 12.8, "asymmetry": 0.57, "isotope": "17O", "quadrupole_coupling_size_MHz": 7.95, "highest_NQR_line_MHz": 2.26}, "O6": {"Vzz_1e21_V_per_m2": 7.83, "asymmetry": 0.04, "isotope": "17O", "quadrupole_coupling_size_MHz": 4.85, "highest_NQR_line_MHz": 1.45}, "O7": {"Vzz_1e21_V_per_m2": 12.7, "asymmetry": 0.57, "isotope": "17O", "quadrupole_coupling_size_MHz": 7.88, "highest_NQR_line_MHz": 2.24}, "O8": {"Vzz_1e21_V_per_m2": 8.22, "asymmetry": 0.08, "isotope": "17O", "quadrupole_coupling_size_MHz": 5.09, "highest_NQR_line_MHz": 1.52}, "O9": {"Vzz_1e21_V_per_m2": 7.77, "asymmetry": 0.26, "isotope": "17O", "quadrupole_coupling_size_MHz": 4.81, "highest_NQR_line_MHz": 1.42}}}, "structure": {"cell": {"a": 13.076, "b": 8.104, "c": 13.951, "beta": 95.87}, "sites": [["Na", "8f", 0.1642, 0.1219, 0.4681], ["Na", "8f", 0.1668, 0.3721, 0.9156], ["Ca", "4e", 0, 0.8774, 0.25], ["P", "8f", 0.0852, 0.1918, 0.1122], ["P", "8f", 0.0922, 0.4533, 0.6168], ["P", "8f", 0.2292, 0.3576, 0.253], ["O", "8f", 0.0009, 0.073, 0.1255], ["O", "8f", 0.0128, 0.3281, 0.6336], ["O", "8f", 0.0331, 0.3719, 0.1015], ["O", "8f", 0.1536, 0.1628, 0.0352], ["O", "8f", 0.153, 0.2088, 0.2153], ["O", "8f", 0.1599, 0.4287, 0.5389], ["O", "8f", 0.1591, 0.4846, 0.7187], ["O", "8f", 0.1776, 0.1466, 0.8007], ["O", "8f", 0.2398, 0.3583, 0.3596]], "relaxed_in": "r²SCAN", "starting_structure": "a measured one from the Crystallography Open Database"}, "ground_state": {"method": "r²SCAN", "program": "dft", "energy_above_hull_meV_per_atom": 6, "magnetic_order": "none"}, "notes_on_the_results": {"notes": ["Where the asymmetry is near 1, Vzz's sign and axis say little."]}, "run_times": {"this_property": ["r²SCAN single point with electric field gradients (58 atoms, 64 k-points): 30 s on 16 vCPUs (AMD EPYC)."]}}